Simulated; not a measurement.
{"formula": "MgAl2S4", "space_group": "Pnma", "property": "point defect", "of": {"defect": "interstitial Al"}, "method": {"name": "HSE06 supercell at one k-point, with the atoms held where r²SCAN left them after a search in PBEsol, and corrected for its size", "program": "VASP 6.6.1, with our DFT code for the band gap and the permittivities, and pydefect 0.10.1 for the correction", "known_error": "This sort of defect wasn't checked systematically, but donors' levels deeper than 0.1 eV were 0.3 eV from measured ones on average, and anion vacancies' 0.5 eV."}, "notes": ["Charges from +3 to +1 were calculated, in a supercell of 112 atoms whose images lie 13.9 Å apart. There, at one mean-value k-point, away from Γ, VASP relaxed eight defect structures with PBEsol, and then, with r²SCAN, the best at each charge that the defect held. A relaxation stops, often at its first step in the second functional, once it is predicted to gain under 4 meV more in the first or 8 meV in the second, and that gain is counted. One that runs out of steps may have up to 50 meV left. The size correction (after Kumagai and Oba) uses a static permittivity of 9.3 to 10.1 by axis.", "Only its likeliest places were calculated, so a lower one may have been missed. Only the nearest neighbours are listed, so longer bonds may be left out.", "The remaining notes are on the crystal's structure and ground state.", "The gap in r²SCAN is typically 20 to 30% too narrow, by our tests."], "caution": "Some of these results are doubtful; see the notes after them.", "structure": {"cell": {"a": 12.549, "b": 7.234, "c": 5.925}, "sites": [["Mg", "4c", 0.2347, 0.25, 0.4979], ["Al", "4a", 0, 0, 0], ["Al", "4c", 0.4149, 0.25, 0.91], ["S", "4c", 0.0739, 0.25, 0.7711], ["S", "4c", 0.4158, 0.25, 0.2868], ["S", "8d", 0.158, 0.5048, 0.2396]], "relaxed_in": "r²SCAN", "starting_structure": "a measured one from the Crystallography Open Database"}, "values": {"host_band_gap_eV": 4.06, "stable_charges": null, "transition_levels": [{"charges": "+3/+1", "above_valence_band_eV": 2.23, "below_conduction_band_eV": 1.84}, {"charges": "+1/0", "above_valence_band_eV": null, "below_conduction_band_eV": null}]}, "ground_state": {"method": "r²SCAN", "program": "our DFT code", "energy_above_hull_meV_per_atom": 0, "magnetic_order": "none"}, "notes_on_the_results": {"notes": ["VASP then ran HSE06 on three of the defect's structures and on the perfect cell, with the atoms held. Those are the states that were stable in r²SCAN or might become so, and the hybrid hasn't tested any other charge. The valence-band top is the perfect cell's highest level, moved by r²SCAN's step from its k-point to the true top, and the gap of 4.1 eV is HSE06's by our DFT code.", "The study in r²SCAN has these doubts. No charge more negative than +1 was calculated. The defect may rearrange again to take more carriers, so which of those are stable isn't known. The hybrid ran only on its structures, so a level beside a charge of 0 isn't settled here either.", "As the Fermi level rises through the gap, the defect's charge seems to go from +3 to +1, then 0. (+3/+1) lies 2.23 eV above the valence-band top and 1.84 eV below the conduction-band bottom. It takes more than one electron at once, but there the charge +2 lies 0.09 eV higher, so near that a negative U isn't shown. (+1/0) isn't settled: at a charge of 0, its electron might trap itself in so polar a crystal, and no distortion that would trap it was calculated. It isn't known whether the defect can turn negative.", "Counting from the valence-band top, the study from r²SCAN's energies, in the same gap, has (+3/+1) at 2.30 eV; (+1/0) not settled. Not all of that study's levels are settled.", "At a charge of +3, it has 5 S at 2.36 to 2.41 Å and 1 Al at 2.70 Å. At a charge of +1, it has 3 S at 2.35 Å and 1 Al at 2.53 Å.", "HSE06 often makes so wide a gap too narrow, by a few tenths of an eV or, in the widest, by over 2 eV, so levels may lie further from one edge or both than is given, and one just inside the true gap may be missed.", "The remaining notes are on the crystal's structure and ground state.", "Only estimates put some other structures of this formula higher, so one may still be lower. They rest on stored DFT results in ABINIT's r²SCAN, shifted by a fit to the scale of our DFT code's r²SCAN. Only the shift depends on structures that a learned potential relaxed."]}, "run_times": {"this_property": ["Our DFT code, r²SCAN single point (28 atoms, 16 k-points): 13 s on 4 vCPUs (AMD EPYC).", "Our DFT code, HSE06 single point with band energies (28 atoms, 18 k-points, bands at 4 k-points): 3.2 min on 16 vCPUs (AMD EPYC).", "Our DFT code, r²SCAN single point with band energies (28 atoms, 40 k-points, bands at 4 k-points): 18 s on 4 vCPUs (AMD EPYC).", "Our DFT code, r²SCAN DFPT Γ-point phonons, permittivity and Born charges with their ground state (28 atoms, 16 k-points, further k-points of its own for the field's response): 67 s on 16 vCPUs (AMD EPYC).", "pydefect, finite-size charge corrections, 14 runs: 2 to 4 s each on 4 vCPUs, summing to 40 s.", "Its runs, timed or not, include those on the perfect crystal, and the semilocal search for the defect's structures."]}}